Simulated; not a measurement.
{"formula": "Ag2PuCl6", "space_group": "P4_2/mnm", "property": "Bader charges", "method": {"name": "r²SCAN+U (U = 1 eV on Pu), with Bader's analysis of the density", "program": "our DFT code", "known_error": "In our tests on over 100 crystals, our DFT code's and VASP's mean charges of an element differed by 0.01 e in the median, and by about 0.3 e at most, in perchlorates, where our DFT code's match a calculation with all the electrons."}, "notes": ["A Bader charge is not an oxidation state: in a salt it's usually smaller, and in an alloy it also counts how the atoms share the space.", "Our own script averages the atoms' charges, and gives any maximum of the density on a bond between two like atoms of a non-metal or metalloid to those atoms.", "The values leave out spin–orbit coupling.", "The remaining notes are on the crystal's structure and ground state.", "r²SCAN+U can choose the wrong magnetic order, or give one to a crystal that really has none."], "caution": "The crystal's structure or ground state is in some doubt; see the notes after the results.", "values": {"mean_charges_e": {"Ag": 0.69, "Pu": 2.28, "Cl": -0.61}, "mean_basin_volumes_Å3": {"Ag": 19.2, "Pu": 18.4, "Cl": 30.8}}, "structure": {"cell": {"a": 6.361, "c": 11.967}, "sites": [["Ag", "4e", 0, 0, 0.334], ["Pu", "2a", 0, 0, 0], ["Cl", "4f", 0.2921, 0.2921, 0], ["Cl", "8j", 0.3013, 0.3013, 0.3388]], "relaxed_in": "r²SCAN+U (U = 1 eV on Pu)", "starting_structure": "a calculated one from the Open Quantum Materials Database"}, "ground_state": {"method": "r²SCAN+U", "program": "our DFT code", "energy_above_hull_meV_per_atom": 3, "magnetic_order": "ferromagnetic", "kind_of_order_is_decided_in_this_method": false}, "notes_on_the_results": {"notes": ["The remaining notes are on the crystal's structure and ground state.", "The ground state's moments on plutonium are the spins alone, without the orbital moments that spin–orbit coupling brings. The real moments on plutonium, and their order, may be quite different, or they may vanish.", "The magnetic order is undecided, since the lowest states are too close to rank with confidence.", "An order of the f orbitals strains the crystal by up to 0.7% and shifts atoms by up to 0.04 Å, which is averaged out in the structure that is given."]}, "run_times": {"this_property": ["Our DFT code, r²SCAN+U single point with Bader charges (18 atoms, 96 k-points, spin-polarised): 2.2 min on 16 vCPUs (Intel Xeon)."]}}